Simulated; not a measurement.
{"formula": "YScO3", "space_group": "P6_3/mmc", "property": "dielectric response", "method": {"name": "r²SCAN perturbation theory, at 0 K", "program": "dft", "known_error": "In our tests against measurements, in r²SCAN, electronic permittivities under 5, in transition metals' compounds, were typically 10% off (4 crystals), and static ones from 20 to 40 were 16% off (20, mostly measured at room temperature)."}, "notes": ["The indices and the reflectance, at normal incidence, hold well below the gap and above the vibrations, and the polarisability is by Clausius and Mossotti's relation. A single permittivity is a mean over directions, and the single index and the reflectance follow from the mean electronic permittivity. The principal indices are listed lowest first, and the birefringence is their spread.", "Tensors have x along a and y in the plane of a and b, and a Born tensor is that of the atom at its site's listed position, with a row for each direction of the field. An element's sites are numbered in the structure's order.", "The listed frequencies are harmonic, at Γ and transverse, with each degenerate set given once. Stability away from Γ wasn't calculated.", "The remaining notes are on the crystal's structure and ground state.", "The gap in r²SCAN is typically 20 to 30% too narrow, by our tests."], "caution": "The crystal's structure or ground state is in some doubt; see the notes after the results.", "values": {"static_permittivity": 20.1, "electronic_permittivity": 3.95, "ionic_permittivity": 16.1, "refractive_index": 1.99, "principal_refractive_indices": [1.982, 1.982, 1.995], "birefringence": 0.012, "reflectance_below_the_gap": 0.109, "electronic_polarisability_Å3_per_formula_unit": 7.99, "static_permittivity_tensor": [[13.3, 0, 0], [0, 13.3, 0], [0, 0, 33.6]], "electronic_permittivity_tensor": [[3.93, 0, 0], [0, 3.93, 0], [0, 0, 3.98]], "born_charges_e": [{"site": "Y", "mean": 3.86, "tensor": [[4.05, 0, 0], [0, 4.05, 0], [0, 0, 3.48]]}, {"site": "Sc", "mean": 3.65, "tensor": [[3.32, 0, 0], [0, 3.32, 0], [0, 0, 4.29]]}, {"site": "O1", "mean": -2.35, "tensor": [[-2.68, 0, 0], [0, -2.68, 0], [0, 0, -1.68]]}, {"site": "O2", "mean": -2.58, "tensor": [[-2.34, 0, 0], [0, -2.34, 0], [0, 0, -3.04]]}], "infrared_active_frequencies_cm-1": [121, 139, 313, 389, 458, 499], "permittivity_that_each_adds": [7.77, 0.02, 5.2, 1.72, 0.39, 1.01], "other_optical_frequencies_cm-1": [92, 117, 159, 168, 319, 400, 408, 422, 501, 635, 641, 694], "highest_polar_longitudinal_frequency_cm-1": 696}, "measured": ["Measured on YScO3 (amorphous): static permittivity 17 (film)."], "structure": {"cell": {"a": 3.566, "c": 12.27}, "sites": [["Y", "2a", 0, 0, 0], ["Sc", "2c", "1/3", "2/3", 0.25], ["O", "2b", 0, 0, 0.25], ["O", "4f", "1/3", "2/3", 0.0825]], "relaxed_in": "r²SCAN", "starting_structure": "a calculated one from the Materials Project"}, "ground_state": {"method": "r²SCAN", "program": "dft", "energy_above_hull_meV_per_atom": 37, "magnetic_order": "none"}, "notes_on_the_results": {"notes": ["Of the 16.1 that the ions add to the mean permittivity, 7.77 comes from the vibration at 121 cm⁻¹ (kinetic energy 59% O and 37% Y), 5.20 from that at 313 cm⁻¹ (80% O and 16% Y) and 1.72 from that at 389 cm⁻¹ (69% Sc and 26% O). The polar vibrations' mean frequency, weighted by what each adds and taken over inverse squares, is 164 cm⁻¹.", "The lowest optical vibration's kinetic energy is 85% Y and 15% O, and the highest one's 74% O and 26% Sc.", "The structure's symmetry forbids piezoelectricity.", "The remaining notes are on the crystal's structure and ground state.", "Another structure of this formula, one from the Materials Project in space group Pnma, lies 21 meV per atom below the crystal."]}, "run_times": {"this_property": ["r²SCAN DFPT Γ-point phonons, permittivity and Born charges with their ground state (10 atoms, 98 k-points, further k-points of its own for the field's response): 20 s on 16 vCPUs (AMD EPYC)."]}}